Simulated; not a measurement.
{"formula": "CsYCd2Br8", "space_group": "C2/m", "property": "spin–orbit splittings at the band edges", "method": {"name": "r²SCAN with spin–orbit coupling", "program": "dft", "known_error": "In our tests on 11 semiconductors with no atom heavier than tellurium, r²SCAN's split-off energies were typically 5% under the measured ones (in Carrier and Wei, arXiv:cond-mat/0403409), while its gaps are usually too narrow, and its spin splittings have had only one test against measurement (Sakano et al., arXiv:1205.3005)."}, "notes": ["The bands, and so the gap, were made self-consistent with spin–orbit coupling, with no atom moved.", "The crystal has an inversion, which with time reversal keeps every level twofold, so no band's spins are split.", "The remaining notes are on the crystal's structure and ground state.", "The gap of a halide in r²SCAN+rVV10 is typically 25 to 35% too narrow, by our tests."], "structure": {"cell": {"a": 11.168, "b": 7.731, "c": 10.072, "beta": 101.6}, "sites": [["Cs", "2a", 0, 0, 0], ["Y", "2c", 0, 0, 0.5], ["Cd", "4i", 0.3871, 0, 0.7199], ["Br", "4i", 0.2445, 0, 0.479], ["Br", "4i", 0.3223, 0, 0.9449], ["Br", "8j", 0.0485, 0.247, 0.7066]], "relaxed_in": "r²SCAN+rVV10", "starting_structure": "a calculated one from the Alexandria database"}, "values": {"r²SCAN_gap_without_the_coupling_eV": 3.28, "r²SCAN_gap_with_the_coupling_eV": 3.2, "valence_top_at": "Γ", "conduction_bottom_at": "Γ", "valence_spin_splitting_meV": 0, "valence_spin_splitting_coefficient_α_eV_Å": 0, "conduction_spin_splitting_meV": 0, "conduction_spin_splitting_coefficient_α_eV_Å": 0}, "ground_state": {"method": "r²SCAN+rVV10", "program": "dft", "energy_above_hull_meV_per_atom": 84, "magnetic_order": "none"}, "notes_on_the_results": {"notes": ["Without the coupling, neither edge is a threefold level that lies clear of the other bands, so no split-off energy is given.", "The remaining notes are on the crystal's structure and ground state.", "The crystal's relaxation began in space group P-1 with 12 atoms in the primitive cell, and ended within 0.03 Å of the higher symmetry of space group C2/m."]}, "run_times": {"this_property": ["r²SCAN single point (12 atoms, 24 k-points): 14 s on 4 vCPUs (Intel Xeon).", "r²SCAN single point (12 atoms, 100 k-points): 5 s on 16 vCPUs (AMD EPYC).", "r²SCAN single point with band energies (12 atoms, 24 k-points, bands at 107 k-points): 15 s on 16 vCPUs (Intel Xeon).", "r²SCAN single point with band energies (12 atoms, 24 k-points, bands at 22 k-points): 19 s on 4 vCPUs (Intel Xeon).", "r²SCAN+SOC single point with band energies (12 atoms, 24 k-points, with a search for the band edges over many further k-points): 17 s on 16 vCPUs (Intel Xeon).", "Together these used 12 vCPU-minutes."]}}